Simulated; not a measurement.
{"formula": "RbK2Gd(AsO4)2", "space_group": "P-3m1", "property": "Mössbauer parameters", "of": {"nucleus": "155Gd"}, "method": {"name": "r²SCAN", "program": "dft", "known_error": "In our tests its isomer shifts missed 17 measured ones by 0.02 mm/s on average, of a range of 0.7."}, "notes": ["The parameters are for atoms at rest. Velocities are for the γ ray of 86.5 keV. The coupling is eQVzz, for the ground level's tabulated quadrupole moment Q of +1270 mb (Stone, IAEA, INDC(NDS)-0833, 2021).", "The isomer shift is against a source in SmPd₃, from the density at the nucleus by a straight line that is fitted to the measured shifts of 17 sites. Thirteen of those sites are in closely related silicides, and none is in an oxide. In our tests on three metals, Vzz was 0.4 to 1.6 times the measured one.", "Spin–orbit coupling is left out, which can move the gradients at and beside Gd. In our tests it moved some heavy elements' by next to nothing, and Bi's in Bi₂Se₃ by over half.", "The gradients are those of the magnetic state, whose order, uneven filling of the orbitals or slight distortion can give a site a gradient or an asymmetry that the structure's symmetry forbids.", "The remaining notes are on the crystal's structure and ground state.", "The gap in r²SCAN is typically 20 to 30% too narrow, by our tests.", "r²SCAN can choose the wrong magnetic order, or give one to a crystal that really has none."], "caution": "The crystal's structure or ground state is in some doubt; see the notes after the results.", "structure": {"cell": {"a": 5.909, "c": 7.663}, "sites": [["Rb", "1a", 0, 0, 0], ["K", "2d", "1/3", "2/3", 0.3064], ["Gd", "1b", 0, 0, 0.5], ["As", "2d", "1/3", "2/3", 0.7601], ["O", "2d", "1/3", "2/3", 0.9749], ["O", "6i", 0.1795, 0.8205, 0.6743]], "relaxed_in": "r²SCAN", "starting_structure": "a calculated one from the Open Quantum Materials Database"}, "values": {"sites": {"Gd": {"isomer_shift_mm_per_s": 0.55, "quadrupole_coupling_mm_per_s": 0.81, "Vzz_1e21_V_per_m2": 1.84, "asymmetry": 0, "Vzz_axis": "along c"}}}, "ground_state": {"method": "r²SCAN", "program": "dft", "energy_above_hull_meV_per_atom": 6, "magnetic_order": "ferromagnetic", "kind_of_order_is_decided_in_this_method": false}, "notes_on_the_results": {"notes": ["No hyperfine field is given, since in our tests at Eu and Gd its contact part was 3 to 8 times the whole measured field.", "The remaining notes are on the crystal's structure and ground state.", "The magnetic order is undecided, since the lowest states are too close to rank with confidence.", "The gap depends on the order: in r²SCAN and on the same k-points, another state, with opposed spins and no net moment, has a gap that is 0.08 eV wider."]}, "run_times": {"this_property": ["r²SCAN single point with electric field gradients (14 atoms, 288 k-points, spin-polarised): 33 s on 16 vCPUs (Intel Xeon)."]}}